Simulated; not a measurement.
{"formula": "Cu4Al3", "space_group": "R-3", "property": "electric field gradients and quadrupole couplings", "method": {"name": "r²SCAN", "program": "dft", "known_error": "In our tests on 74 crystals, 83 quadrupole couplings of various elements lay typically 10% from the measured ones, and within 25% four times in five, though small ones can be far off."}, "notes": ["The gradients are for atoms at rest. Vzz is the tensor's principal value of largest size. A coupling is the size of eQVzz/h, for the isotope's tabulated quadrupole moment Q (Stone, IAEA, INDC(NDS)-0833, 2021). A site's number counts its element's sites in the structure's order."], "caution": "Some of these results are doubtful; see the notes after them.", "values": {"sites": {"Cu1": {"Vzz_1e21_V_per_m2": -0.67, "asymmetry": 0.0, "Vzz_axis": "along c (towards a neighbouring Cu)", "isotope": "63Cu", "quadrupole_coupling_size_MHz": 3.55, "highest_NQR_line_MHz": 1.77}, "Cu2": {"Vzz_1e21_V_per_m2": -3.04, "asymmetry": 0.0, "Vzz_axis": "along c (towards a neighbouring Cu)", "isotope": "63Cu", "quadrupole_coupling_size_MHz": 16.2, "highest_NQR_line_MHz": 8.09}, "Cu3": {"Vzz_1e21_V_per_m2": -1.13, "asymmetry": 0.33, "Vzz_axis": "along its bonds to Al and Cu", "isotope": "63Cu", "quadrupole_coupling_size_MHz": 6.03, "highest_NQR_line_MHz": 3.07}, "Al": {"Vzz_1e21_V_per_m2": 0.13, "asymmetry": 0.12, "isotope": "27Al", "quadrupole_coupling_size_MHz": 0.476, "highest_NQR_line_MHz": 0.143}}}, "structure": {"cell": {"a": 10.976, "c": 5.081}, "sites": [["Cu", "3a", 0, 0, 0], ["Cu", "3b", 0, 0, 0.5], ["Cu", "18f", 0.0494, 0.2435, 0.1751], ["Al", "18f", 0.0475, 0.2339, 0.6779]], "relaxed_in": "r²SCAN", "starting_structure": "a calculated one from the Alexandria database"}, "ground_state": {"method": "r²SCAN", "program": "dft", "energy_above_hull_meV_per_atom": 24, "magnetic_order": "none"}, "notes_on_the_results": {"notes": ["By Löwdin's projections, Cu1's d orbitals hold 9.76 electrons, and dxy + dx²−y² − (dxz + dyz)/2 − dz² is 0.00, with z along the axis of Vzz; Cu2's d orbitals hold 9.73 electrons, and dxy + dx²−y² − (dxz + dyz)/2 − dz² is −0.04, with z along the axis of Vzz; Cu3's d orbitals hold 9.72 electrons, and dxy + dx²−y² − (dxz + dyz)/2 − dz² is −0.02, with z along the axis of Vzz. These counts move charge from anions to cations, so they compare only between sites with like neighbours, and to about 0.03 electron. A positive imbalance makes Vzz more positive, but uneven p orbitals, which aren't counted, often outweigh it.", "At Al, a coarser mesh of k-points may change the gradient by up to a quarter, or by 0.04 × 10²¹ V/m² where it is small."]}, "run_times": {"this_property": ["r²SCAN single point with electric field gradients, 2 runs (14 atoms): 14 s (640 k-points) and 18 s (1,080 k-points) on 16 vCPUs (AMD EPYC).", "r²SCAN single point (14 atoms, 640 k-points): 18 s on 16 vCPUs (AMD EPYC).", "Together these used 13 vCPU-minutes."]}}